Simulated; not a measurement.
{"material": "amorphous Sb₂₈Se₆₂Te₁₀", "nominal_atomic_percent": {"Sb": 28.0, "Se": 62.0, "Te": 10.0}, "how_its_cells_were_made": "A learned potential (a NEP) cooled 6 melts of about 100 atoms (starting temperature 1200 K) at 0.7 K/ps, under 0.3 GPa, and another, PET-MAD, annealed them. VASP, in r²SCAN+rVV10 without spin, then relaxed each glass's atoms and volume at 0 K. The melts were cooled under a load, which was chosen to bring six trial glasses near their measured densities. So fast a quench leaves more disorder than a real glass has, and the composition may really crystallise or unmix.", "cell": "Number 3 of 6. One cell's values scatter about the glass's.", "atoms_in_the_cell": {"Sb": 28, "Se": 62, "Te": 10}, "structure": {"method": "A learned potential's quench, last relaxed in r²SCAN+rVV10 by our DFT code.", "cubic_cell_side_angstrom": 14.626, "positions_angstrom": {"Sb": [[6.15, 5.15, 3.72], [14.4, 10.9, 6.93], [8.95, 7.12, 14.18], [5.26, 13.77, 7.04], [2.84, 9.45, 13.51], [1.61, 0.16, 0.76], [1.45, 0.1, 6.76], [5.02, 12.03, 0.72], [12.2, 1.24, 8.43], [6.07, 3.49, 8.62], [8.18, 11.0, 4.01], [9.73, 13.83, 5.87], [11.73, 4.73, 6.63], [1.72, 8.8, 9.84], [5.51, 8.43, 2.33], [13.13, 1.68, 2.68], [10.42, 13.4, 2.03], [7.54, 14.55, 10.15], [13.7, 8.09, 12.5], [14.2, 7.16, 7.12], [12.92, 4.43, 10.26], [9.4, 3.29, 1.57], [8.58, 4.07, 11.66], [12.19, 1.65, 13.43], [7.05, 7.69, 8.39], [7.13, 1.29, 4.36], [4.47, 0.83, 13.06], [6.32, 10.7, 10.75]], "Se": [[5.69, 9.93, 8.34], [2.91, 8.64, 2.5], [7.06, 12.49, 13.73], [4.32, 0.21, 1.02], [0.59, 10.2, 12.06], [3.37, 12.04, 13.29], [5.39, 13.17, 10.15], [3.88, 8.53, 11.32], [12.7, 4.73, 3.63], [9.72, 1.61, 14.21], [2.09, 6.83, 7.8], [6.11, 2.03, 10.79], [9.5, 7.71, 5.65], [12.32, 12.13, 12.4], [13.39, 10.12, 0.92], [5.33, 7.04, 5.41], [9.87, 10.63, 0.94], [9.43, 8.63, 7.87], [5.71, 9.45, 14.54], [5.65, 10.51, 3.85], [14.55, 8.94, 5.16], [7.31, 0.73, 7.57], [2.55, 12.45, 5.89], [7.68, 4.94, 0.07], [11.34, 5.96, 8.94], [7.02, 0.18, 13.32], [0.57, 6.89, 14.23], [9.25, 5.37, 5.72], [0.5, 6.68, 10.81], [0.11, 13.65, 8.78], [13.2, 14.62, 0.66], [5.05, 14.4, 4.45], [10.57, 1.27, 3.24], [7.96, 11.96, 6.4], [11.06, 2.48, 10.59], [0.84, 11.33, 0.53], [7.9, 13.32, 2.78], [10.38, 5.89, 12.18], [4.68, 5.4, 9.91], [2.15, 3.26, 10.87], [11.07, 13.47, 8.03], [2.61, 4.09, 12.99], [8.38, 4.54, 9.03], [6.96, 2.34, 1.97], [11.33, 7.0, 0.58], [1.4, 2.7, 1.48], [11.31, 12.35, 4.26], [1.63, 3.54, 5.32], [5.5, 3.25, 5.33], [13.43, 9.23, 8.66], [10.67, 2.37, 6.7], [8.38, 7.58, 2.43], [12.74, 3.91, 1.35], [4.77, 3.39, 13.65], [0.52, 1.61, 11.51], [7.61, 7.91, 10.93], [3.85, 5.0, 2.42], [3.5, 1.01, 7.93], [1.16, 14.05, 3.18], [2.28, 10.89, 7.69], [14.1, 3.64, 8.1], [11.74, 14.33, 11.71]], "Te": [[6.17, 5.88, 11.9], [14.26, 7.92, 1.77], [1.98, 11.52, 2.79], [10.15, 10.8, 12.61], [3.25, 2.73, 3.35], [2.87, 7.82, 5.15], [1.44, 13.95, 10.91], [9.08, 11.1, 10.0], [10.63, 8.71, 2.42], [0.56, 5.53, 4.23]]}}, "density": {"method": "The volume that VASP's r²SCAN+rVV10 gave after the learned potential's quench.", "known_error": "It was about 4% under the measured density in 32 chalcogenide glasses and films.", "g_per_cm3": 5.09}, "thermal_conductivity": {"method": "Calculated by the harmonic theory of Allen and Feldman, in r²SCAN+rVV10 without spin, by our plane-wave PAW DFT code. That relaxed the cell's atoms again at its volume, to 0.003 eV/Å, and found its force constants by perturbation theory, at 300 eV and Γ. They were interpolated to 4×4×4 wavevectors, with the long-ranged forces of the Born charges. A mode's diffusivity sums its couplings to the others by the heat flux, and we gave that sum's delta function a Gaussian's standard deviation of 0.33 meV, which is four spacings of the lower half of the modes. The modes have Bose–Einstein statistics, and the structure is frozen at every temperature. Anharmonicity, the long free paths of sound waves, any electrons' heat and a film's interfaces are left out.", "known_error": "It usually reads low, and it failed its check on changes. For about 35 chalcogenide glasses and films at room temperature, it gave a median of about 0.75 of the measured value, and 0.6 to 1.15 for eight in ten. Most bulk selenides read about 0.7, as did Ge₂Sb₂Te₅, the best-measured film, while one laboratory's films and two Te-rich glasses mostly read high. It followed the changes among bulk Ge–Ga–Se glasses, but among like tellurides it did worse than assuming none. Other temperatures are unchecked, and many such glasses soften or crystallise below 600 K.", "cautions": ["Some of these results are doubtful; see the notes after them."], "at_300_k_w_per_m_k": 0.163, "along_x_y_and_z_at_300_k_w_per_m_k": [0.146, 0.167, 0.177], "by_temperature_w_per_m_k": {"100 K": 0.147, "150 K": 0.157, "200 K": 0.16, "250 K": 0.162, "300 K": 0.163, "400 K": 0.164, "500 K": 0.165, "600 K": 0.165}, "notes_on_the_results": {"cautions": ["In this cell, some interpolated modes away from Γ are imaginary, and are left out."]}}, "run_times": ["r²SCAN+rVV10 relaxation, perturbation theory with a field and Allen–Feldman sums in our DFT code (100 atoms): 1,265 s on 16 vCPUs (AMD EPYC)."]}